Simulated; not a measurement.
{"formula": "Hf2CoGe", "space_group": "Amm2", "property": "magnetic ground state among collinear orders", "method": {"name": "r²SCAN", "program": "dft", "known_error": "On metals of V to Ni other than oxides and halides in our tests, it told rightly whether a magnet has a net moment or is an antiferromagnet in 82 of 96, made strong magnets' net moments 14% too large on average, and gave moments to 13 of 22 that have no magnetic order. Its competing phases and elements may have used any of our builds. Put on one zero, their energies agreed within 0.13 meV per atom in nine of ten, but about one magnetic run in fifty ended in another state."}, "notes": ["The moments are spins alone, and a site's is that within a sphere whose radius is about 0.4 of its atom's shortest bond.", "A label such as Hf1 counts that element's sites, in the structure's order.", "The values with spin–orbit coupling rest on a further run, with no atom moved and the spins started along c. All the others leave it out.", "r²SCAN puts the magnetic metals Cr, Fe and Co too low in energy beside many of their compounds, so one that has been made can seem unstable, most of all where that element is among its competing phases.", "Plain r²SCAN's moments in the antiferromagnetic metals that we tested were about right where the measured ones are large, but 1 to 2 μB too high where those are about 2 μB or less. Plain r²SCAN also gives moments, small or large, to many metals that have no magnetic order."], "caution": "Some of these results are doubtful; see the notes after them.", "structure": {"cell": {"a": 3.832, "b": 3.62, "c": 9.961}, "sites": [["Hf", "2a", 0, 0, 0], ["Hf", "2b", 0.5, 0, 0.2894], ["Co", "2a", 0, 0, 0.7353], ["Ge", "2b", 0.5, 0, 0.5719]], "relaxed_in": "r²SCAN", "starting_structure": "a calculated one from the Alexandria database"}, "values": {"magnetic_order": "antiferromagnetic", "kind_of_order_is_decided_in_this_method": true, "net_moment_μB_per_formula_unit": 0.0, "site_moments_μB": {"Hf1": [0.09, -0.09], "Co": [1.25, -1.25]}, "with_spin_orbit": {"sizes_of_spin_moments_μB": {"Co": 1.24}}, "without_it_on_the_same_k_points": {"sizes_of_spin_moments_μB": {"Co": 1.25}}, "list_of_orders": [{"order": "the ground state's order (spins opposed in half of the Co–Co pairs at 3.63 Å, all at 3.79 Å, half at 5.25 Å and 3/4 at 5.28 Å)", "energy_meV_per_magnetic_atom": -77}, {"order": "spins opposed in none of the Co–Co pairs at 3.63 Å, all at 3.79 Å, all at 5.25 Å and all at 5.28 Å", "energy_meV_per_magnetic_atom": -64}, {"order": "spins opposed in all of the Co–Co pairs at 3.63 Å, all at 3.79 Å, none at 5.25 Å and half at 5.28 Å", "energy_meV_per_magnetic_atom": -49}, {"order": "spins opposed in none of the Co–Co pairs at 3.63 Å, all at 3.79 Å, all at 5.25 Å and none at 5.28 Å", "energy_meV_per_magnetic_atom": -23}, {"order": "no moments", "energy_meV_per_magnetic_atom": 0}]}, "ground_state": {"method": "r²SCAN", "program": "dft", "energy_above_hull_meV_per_atom": 46}, "notes_on_the_results": {"notes": ["By their coarse meshes of k-points, the list's energies can be several meV off.", "Spins are opposed in half of the Co–Co pairs at 3.62 Å and in all at 3.83 Å.", "This is the lowest state found from nine collinear starts. The list's distances and energies, per Co, are from rougher runs with fewer k-points, on the structure to which parallel spins first relaxed. With the two compared states relaxed and with the full k-points, this state lies 62 meV per Co below parallel spins. The list leaves out further states, from −19.3 up.", "By our own fit to the orders' energies, the couplings compete. So a non-collinear order, which this search leaves out, is likely to be lower.", "Parallel spins gain 24 meV per Co over the state without moments, to which they first led, when they are relaxed from the opposed order's symmetrised structure and larger moments. That shifts atoms by up to 0.04 Å, and the gain includes any tilts or other moves that come with it. The comparison of the orders is with that state.", "In its magnetic order, a distortion shifts atoms by up to 0.02 Å, which is averaged out in the structure that is given."]}}